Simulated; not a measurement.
{"formula": "Co2NiGe2", "space_group": "Pmma", "property": "plasma frequency and Fermi velocity", "method": {"name": "r²SCAN", "program": "The DFT code and BoltzTraP2 26.3.1", "known_error": "In our tests on 28 metals, its plasma frequencies missed the measured ones by 13% in the median and were mostly too high, most of all in the magnets Fe and FeSn, at 1.7 and 2.6 times the measured."}, "notes": ["BoltzTraP2 interpolated the bands from 280 irreducible k-points. The sums over the Fermi surface are at 300 K, without spin–orbit coupling. The plasma frequency is Drude's, unscreened. All electrons are taken to have one mean free path λ, which isn't calculated. Correlations that make electrons heavier are left out.", "These are the figures of the magnetic order that is given, and can change much with that order.", "The remaining notes are on the crystal's structure and ground state.", "r²SCAN puts the magnetic metals Cr, Fe and Co too low in energy beside many of their compounds, so one that has been made can seem unstable, most of all where that element is among its competing phases.", "r²SCAN can give a metal moments that are too large, or that the real one lacks, and can choose the wrong order."], "values": {"plasma_frequency_eV": 4.12, "rms_fermi_velocity_1e5_m_per_s": 4.21, "resistivity_times_mean_free_path_1e-16_ohm_m2": 12.7, "lowest_plasma_frequency_eV": 2.5, "highest_plasma_frequency_eV": 6.14, "resistivity_times_mean_free_path_along_best_axis_1e-16_ohm_m2": 6.08, "resistivity_times_mean_free_path_along_worst_axis_1e-16_ohm_m2": 28.9, "spin_polarisation_of_current_percent": 4}, "structure": {"cell": {"a": 4.927, "b": 3.773, "c": 6.598}, "sites": [["Co", "2a", 0, 0, 0], ["Co", "2e", 0.25, 0, 0.3374], ["Ni", "2d", 0, 0.5, 0.5], ["Ge", "2e", 0.25, 0, 0.6902], ["Ge", "2f", 0.25, 0.5, 0.1299]], "relaxed_in": "r²SCAN", "starting_structure": "a calculated one, made by putting other elements into a structure from the Materials Project or the Crystallography Open Database and relaxing it with the learned potential PET-OMat"}, "ground_state": {"method": "r²SCAN", "program": "dft", "energy_above_hull_meV_per_atom": 29, "magnetic_order": "ferromagnetic"}, "notes_on_the_results": {"notes": ["The plasma frequency is 6.14 eV along b, 2.67 along c and 2.50 along a, with a root mean square of 4.12.", "The resistivity times λ is 6.08 × 10⁻¹⁶ Ω m² along b, 27.0 along c and 28.9 along a, with a harmonic mean of 12.7.", "The mean plasma frequency is 2.97 eV for the majority spin and 2.86 eV for the minority spin, which add in squares. In these sums the two spins have 0.24 and 0.21 states per eV and atom, with root-mean-square velocities of 4.15 and 4.28 × 10⁵ m/s. With one relaxation time, the current's spin polarisation is 4%, in favour of the majority spin."]}, "run_times": {"this_property": ["r²SCAN single point with band energies, 3 runs (10 atoms, 768 k-points, spin-polarised): from 34 s (bands at 116 k-points) to 97 s (bands at 280 k-points) on 4 vCPUs, summing to 3.4 min.", "BoltzTraP2, band interpolation and Boltzmann transport, 2 runs (10 atoms, 17 bands): 13 s (280 irreducible k-points) and 15 s (116 irreducible k-points) on 4 vCPUs (Intel Xeon).", "Together these used 16 vCPU-minutes."]}}